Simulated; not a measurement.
{"formula": "LaNi2GaN", "space_group": "Cmcm", "property": "plasma frequency and Fermi velocity", "method": {"name": "r²SCAN", "program": "The DFT code and BoltzTraP2 26.3.1", "known_error": "In our tests on 28 metals, its plasma frequencies missed the measured ones by 13% in the median and were mostly too high, most of all in the magnets Fe and FeSn, at 1.7 and 2.6 times the measured."}, "notes": ["BoltzTraP2 interpolated the bands from 1680 irreducible k-points. The sums over the Fermi surface are at 300 K, without spin–orbit coupling. The plasma frequency is Drude's, unscreened. All electrons are taken to have one mean free path λ, which isn't calculated. Correlations that make electrons heavier are left out."], "values": {"plasma_frequency_eV": 3.03, "rms_fermi_velocity_1e5_m_per_s": 3.16, "resistivity_times_mean_free_path_1e-16_ohm_m2": 18.1, "lowest_plasma_frequency_eV": 2.68, "highest_plasma_frequency_eV": 3.34, "resistivity_times_mean_free_path_along_best_axis_1e-16_ohm_m2": 16.0, "resistivity_times_mean_free_path_along_worst_axis_1e-16_ohm_m2": 22.5}, "structure": {"cell": {"a": 3.743, "b": 11.289, "c": 6.973}, "sites": [["La", "4c", 0, 0.4576, 0.25], ["Ni", "8f", 0, 0.1634, 0.0557], ["Ga", "4c", 0, 0.7297, 0.25], ["N", "4a", 0, 0, 0]], "relaxed_in": "r²SCAN", "starting_structure": "a calculated one from the Alexandria database"}, "ground_state": {"method": "r²SCAN", "program": "dft", "energy_above_hull_meV_per_atom": 113, "magnetic_order": "none"}, "notes_on_the_results": {"notes": ["The plasma frequency is 3.34 eV along c, 3.05 along a and 2.68 along b, with a root mean square of 3.03. On their own k-mesh, these sums have 0.52 states per eV and atom at the Fermi level.", "The resistivity times λ is 16.0 × 10⁻¹⁶ Ω m² along c, 16.9 along a and 22.5 along b, with a harmonic mean of 18.1."]}, "run_times": {"this_property": ["r²SCAN single point with band energies, 8 runs (10 atoms, 288 k-points): from 5 s (bands at 102 k-points) to 23 s (bands at 840 k-points) on 16 vCPUs, summing to 2.1 min.", "BoltzTraP2, band interpolation and Boltzmann transport, 4 runs (10 atoms, 7 bands): from 3 s (102 irreducible k-points) to 13 s (1,680 irreducible k-points) on 4 vCPUs (AMD EPYC), summing to 24 s.", "Together these used 35 vCPU-minutes."]}}